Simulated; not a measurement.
{"formula": "ZrCl2", "space_group": "R3m", "property": "relaxed structure and ground state", "method": {"name": "MS2", "program": "VASP 6.6.1", "in_general": "The crystal is relaxed with density functional theory in VASP, a plane-wave PAW code, using MS2, a meta-GGA functional, with spin. DFT starts from a learned potential's guess (PET-MAD or PET-OMat) where that lies near the starting structure, and from the starting structure too where the guess goes far. A few collinear magnetic orders are tried wherever a moment survives, and the relaxation keeps the starting symmetry unless such an order lowers it. All this is at 0 K, for perfectly ordered crystals, without zero-point energy, spin–orbit coupling, a Hubbard U or long-range dispersion forces. VASP gives the energies, forces and stresses, and our own optimiser moves the atoms and the cell, with the stress corrected for the finite cutoff. In our tests, runs on one structure settled in states up to 0.17 eV per atom apart, and volumes were up to 8% too small."}, "values": {"volume_Å3_per_atom": 23.14, "density_g_per_cm3": 3.88, "formation_energy_eV_per_atom": -1.824, "band_gap_eV": 1.01, "least_direct_gap_eV": 1.71, "magnetic_order": "none"}, "structure": {"cell": {"a": 3.39, "c": 20.929}, "sites": [["Zr", "3a", 0, 0, 0], ["Cl", "3a", 0, 0, 0.2513], ["Cl", "3a", 0, 0, 0.4153]], "relaxed_in": "MS2", "starting_structure": "a measured one from the Crystallography Open Database", "before_relaxation": {"space_group": "R3m", "cell": {"a": 3.382, "c": 19.38}, "sites": [["Zr", "3a", 0, 0, 0], ["Cl", "3a", 0, 0, 0.246], ["Cl", "3a", 0, 0, 0.421]]}}, "measured": ["Measured at an unlisted temperature: a = 3.382 Å and c = 19.380 Å (Vestnik Moskovskogo Universiteta, Khimiya 14, 67, 1973; COD 1530902). The relaxed volume is 8.5% larger. In the measured cell, the relaxed fractional coordinates put every atom within 0.11 Å of its measured place."], "notes_on_the_results": {"notes": ["Relaxed ZrCl₂: space group R3m, 3 atoms in the primitive cell, 23.14 Å³ per atom, 3.88 g/cm³", "Neighbours: Zr has 6 Cl at 2.60 Å and 6 Zr at 3.39 Å [ZrCl₆ trigonal prism]. Cl1 has 3 Zr at 2.60 Å. Cl2 has 3 Zr at 2.60 Å.", "The strongest bonds, judged by their lengths, form layers, and the shortest contact between those is Cl–Cl at 4.05 Å.", "Formation energy: −1.824 eV per atom, from hcp Zr (space group P6_3/mmc) and Cl₂ molecules.", "Magnetism: no moments. No lower state came from starting with parallel or opposed spins.", "Band gap (MS2): 1.01 eV, indirect, from a point near k = (0.33, 0.33, 0) to a point near k = (0.12, 0.12, 0). The least direct gap is 1.71 eV, at a point near k = (0.11, 0.11, 0). Here k is in the reciprocal axes of the conventional cell."]}, "run_times": {"this_calculation": ["VASP, MS2 single point, 3 runs (light settings): from 12 s (3 atoms, 64 k-points) to 63 s (6 atoms, 32 k-points, spin-polarised) on 4 vCPUs (AMD EPYC), summing to 1.7 min.", "The learned potential PET-OMat, finite-difference Hessian to precondition DFT's relaxation, 2 runs (3 atoms): 7 to 11 s each on 4 vCPUs.", "VASP, MS2 relaxation, 2 runs (3 atoms): 91 s (338 k-points, 3 steps) and 97 s (81 k-points, 5 steps) on 4 vCPUs (AMD EPYC).", "VASP, MS2 single point with band energies (3 atoms, 196 k-points, bands at 113 k-points): 61 s on 4 vCPUs (AMD EPYC).", "Together these used 25 vCPU-minutes."]}}